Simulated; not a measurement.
{"subject": "A step of wet etching: the Ga–O bond of GaF₂(H₂O)–OGa(OH)₂(H₂O), attacked in water by H₃PO₄, with 3 further water molecules", "context": "The cluster is a free molecule that stands for one site of Ga₂O₃, with no lattice to hold it. A metal starts with at most four neighbours here, fewer than it has in many solids, and so may react far more easily than its film. Its levels include its uptake of water, which is taken to be fast, so they aren't like for like with a nonmetal's. It can take up only the case's own few waters, which it shares with any second metal, so it may still have too few. The etchant is met in hot phosphoric acid. Clusters and etchants are crossed systematically, so this needn't be a workable etch, and one step's rate isn't a film's etch rate.", "cluster_smiles": "[OH][Ga]([OH])(<-[OH2])[O:2][Ga:1](<-[OH2])([F])[F]", "etchant_smiles": "[OH:3]P(O)(O)=O", "numbered_atoms": "1 is the centre, 2 leaves it, and 3 or an atom like it attacks. Protons on N, O, S and halogens are free to move, so the names are of the starting forms.", "total_charge": 0, "method": {"search": "A learned potential (OrbMol-v2), with a correction for the solvent that we fitted to DFT, searched at random for the complexes, intermediates and saddles, with protons passing directly or by way of the other molecules. It kept only paths on which the named etchant breaks the named bond, though a water may bind the centre too, and which leave the cluster's other bonds whole. So an attack by another of the molecules, on another bond or on a capping group may be faster. It also left out structures with a further bridge to a metal, which can be much lower. Most of that search ran on a quicker network that we taught to copy the potential, which then refined the lowest. A second search tried more of the waters on each metal, and other ways of sharing them and their protons, at the minima and saddles of the likelier paths, and a third did so again at those that then seemed to decide the barrier. DFT converged those that seemed clearly lower, and ωB97M-V chose among them. B3LYP-D4 binds each of a metal's ligands about 10 kJ/mol more weakly than ωB97M-V. That, and its liking for H₃O⁺, were then allowed for in choosing those forms, the paths and the side wells. All structures are closed shells, so no path by way of radicals, or of the solid's own electrons and holes, was searched.", "structures_and_vibrations": "B3LYP-D4 in PySCF, in a C-PCM continuum of water with SMD's radii (but at least 2 Å for metals), then converged the lowest candidates, followed each saddle downhill to both its ends by relaxations in short steps, and gave the vibrations, by differences of its forces. Its basis is def2-SVP on H to F, and def2-TZVP on heavier atoms without the main groups' f functions, with diffuse functions on N, chalcogens and halogens. Every structure, vibration and energy here is from DFT or beyond. ", "energies": "Final energies are single points by PySCF, in the def2-TZVPD basis with density fitting, in SMD's continuum of water at 25 °C, with SMD18's radii for Br and I and at least 2 Å for each metal. Elements past Kr have def2's scalar-relativistic core potentials, and there is no other relativity, no spin–orbit coupling and no counterpoise correction. The second continuum is C-PCM, with 1.2 times the van der Waals radii (1.32 Å for H, and at least 2.4 Å for metals) and no surface tensions. The values in a vacuum are on the same structures. There most ions with two or more negative charges don't bind their last electrons, which only the basis holds in. CCSD(T) is a composite estimate of its basis limit in a vacuum, with ωB97M-V's solvation energy added: Hartree–Fock in quadruple zeta, MP2's correlation extrapolated from triple and quadruple zeta (both by PySCF), and Psi4's DLPNO-CCSD(T) less its local MP2 in triple zeta, with its normal cut-offs, but for a tight one on pairs and looser ones on triples. The bases are jun-cc-pV(n+d)Z for H, B to F and Al to Cl, cc-pwCVnZ for the d block, and aug-cc-pwCVnZ less its highest diffuse shell for the heavier p block, with core potentials from Cu on. The d block's outer cores and the heavier p block's d shells are correlated, and other cores are frozen. On 14 small reactions of ours, the local approximation was 0.014 eV (0.6% of their mean size) from canonical CCSD(T) on average, and at most 0.04 eV (3%), and bound every complex a little too weakly.", "charges_and_bond_orders": "Charges, Wiberg's bond orders (both in intrinsic atomic orbitals) and frontier levels are ωB97M-V's in SMD. Atoms are numbered by their lines in that point's own structure, and angles are in degrees.", "free_energies": "A free energy adds to each method's energy the zero-point and thermal terms of a rigid rotor and harmonic oscillator, with Grimme's free-rotor entropy for soft modes, at 1 mol/L. Each state is the lowest arrangement that was found for it, with no symmetry number or entropy of conformers, so values are for one bond. Changes of conformer and of hydrogen bonds, the moves of protons away from an intermediate's centre or within the reactants' and products' complexes, and a metal's uptake of water are all taken to be fast.", "barriers_and_rates": "The barrier is the largest rise in free energy along the path, from the separate reactants, their complex, or any intermediate that is reached before that rise's top. B3LYP-D4, with estimated thermal terms, judges which minima off the path are so reached. But where such a minimum seemed deep enough to raise the barrier, and its way in lay within about 30 kJ/mol of that top, ωB97M-V at 25 °C settles it for all methods. Every method's barrier is along the path that is lowest by ωB97M-V, which needn't be its own lowest. Rates are Eyring's, with no tunnelling or recrossing. The continuum is that of pure water at 25 °C at every temperature, which is a rough stand-in for a hot or concentrated bath, and its own entropy is counted in the energy. Bringing molecules together costs a gas's entropy here, so a barrier from the separate reactants probably grows too fast with temperature, by roughly 15 kJ/mol in 100 K, and these rates give no reliable activation energy."}, "known_errors": "These calculations missed their check against measurements, in every method. On 31 measured rates of molecules in water, ωB97M-V's barriers are 13 kJ/mol (17%) off on average, which is over a hundredfold in rate. It orders 49 of 53 clearly different pairs of molecules' rates rightly, but its differences are about as far off as the measured ones are large. Against 19 etch rates of Si, Ge and their compounds, each taken as one site's barrier, it's 27 kJ/mol (30%) off, and orders only 16 of 21 clear pairs rightly, so it doesn't predict selectivities. Its 22 activation energies are 30 kJ/mol (51%) too low on average. No molecule tested an oxidation, fluoride's attack on Si, or any bond of Si or Ge but Si–O, and nothing tested HfO₂, ZrO₂, a low-k film or any III–V compound but AlN. For metals, ωB97M-V's barriers are 15 kJ/mol (29%) too low on average for eight exchanges on dissolved Al and Ga. Against nine etch rates of metals' oxides they are 44 (54%) too low, and order only 8 of 14 clear pairs rightly. In our own tests, three new searches in place of the one, with an earlier and less thorough way of following them up, moved 102 barriers by 4 kJ/mol (6%) on average, 13 of them by over 10, and by at most 26. Converging and vibrating the structures again in a triple-zeta basis on every atom moved 21 smaller cases' barriers by 1.2 kJ/mol (1.4%) on average, and by at most 4. The forces leave out the grid's response. Adding it, on a finer grid, moved 34 structures' free energies by 0.3 kJ/mol on average (0.4% of a typical barrier), and by at most 3.", "separate_reactants": {"about": "The zero of every level is the cluster alone at 1 mol/L, and the etchant together with its waters at 1 mol/L, each in the continuum. The cluster's form has OH(Ga) and OH(Ga)(Ga) in place of the named form's O(Ga)(Ga) and OH₂(Ga), since none was found that is clearly lower by ωB97M-V. Its metal has taken up no more water there, so the other levels include any that it then binds.", "cluster": {"centre": "Ga6", "centre's_charge": 1.52, "centre's_neighbours": [{"atoms": "Ga6–O5", "group": "OH(Ga), which leaves", "length_ang": 1.897, "bond_order": 0.49, "charge": -0.82, "hydrogen_bonds_accepted": 0}, {"atoms": "Ga6–O7", "group": "OH", "length_ang": 1.843, "bond_order": 0.63, "charge": -0.86, "hydrogen_bonds_accepted": 1, "angle_from_the_leaving_atom": 102}, {"atoms": "Ga6–F8", "group": "F", "length_ang": 1.805, "bond_order": 0.6, "charge": -0.63, "hydrogen_bonds_accepted": 0, "angle_from_the_leaving_atom": 109}, {"atoms": "Ga6–F9", "group": "F", "length_ang": 1.805, "bond_order": 0.6, "charge": -0.63, "hydrogen_bonds_accepted": 0, "angle_from_the_leaving_atom": 108}], "highest_filled_eV": -11.166, "lowest_empty_eV": 0.209}, "etchant_with_its_waters": {"molecules": "H₃PO₄ + 3 H₂O", "highest_filled_eV": -11.023, "imaginary_modes_counted_as_real_per_cm": ["14i"]}}, "mechanism": "binding first: the metal takes a new group, beside its waters or in place of one, and the bond breaks afterwards", "lowest_path_found": [{"point": "the reactants' complex", "molecules": "Ga₂H₁₄O₈F₂²⁺ + HPO₄²⁻", "free_energy_at_25_C_kJ_per_mol": {"ωB97M-V": -40.7, "PBE0-D3(BJ)": -32.5, "r²SCAN-D4": -58.9, "LC-ωPBE-D3(BJ)": -32.9, "ωB97M-V in C-PCM": -40.8}, "energy_without_thermal_terms_by_ωB97M-V_kJ_per_mol": -127.8, "centre": "Ga6", "centre's_charge": 1.38, "centre's_neighbours": [{"atoms": "Ga6–O5", "group": "OH(Ga), which leaves", "length_ang": 1.982, "bond_order": 0.41, "charge": -0.81, "hydrogen_bonds_accepted": 0}, {"atoms": "Ga6–O7", "group": "OH₂", "length_ang": 2.015, "bond_order": 0.39, "charge": -0.7, "hydrogen_bonds_accepted": 0, "angle_from_the_leaving_atom": 94}, {"atoms": "Ga6–F8", "group": "F", "length_ang": 1.863, "bond_order": 0.52, "charge": -0.67, "hydrogen_bonds_accepted": 0, "angle_from_the_leaving_atom": 171}, {"atoms": "Ga6–F9", "group": "F", "length_ang": 1.904, "bond_order": 0.45, "charge": -0.61, "hydrogen_bonds_accepted": 1, "angle_from_the_leaving_atom": 91}, {"atoms": "Ga6–O16", "group": "OH₂", "length_ang": 2.092, "bond_order": 0.33, "charge": -0.68, "hydrogen_bonds_accepted": 0, "angle_from_the_leaving_atom": 85}, {"atoms": "Ga6–O17", "group": "OH₂", "length_ang": 2.008, "bond_order": 0.39, "charge": -0.72, "hydrogen_bonds_accepted": 0, "angle_from_the_leaving_atom": 87}]}, {"point": "saddle 1", "what": "Between the two ends of its descents, Ga6–O13 forms.", "unstable_mode_per_cm": "71i", "that_mode_mostly_changes": ["Ga6–O13"], "free_energy_at_25_C_kJ_per_mol": {"ωB97M-V": -13.6, "PBE0-D3(BJ)": -10.8, "r²SCAN-D4": -27.1, "LC-ωPBE-D3(BJ)": -5.1, "ωB97M-V in C-PCM": -25.5}, "energy_without_thermal_terms_by_ωB97M-V_kJ_per_mol": -105.1, "centre": "Ga6", "centre's_charge": 1.4, "centre's_neighbours": [{"atoms": "Ga6–O5", "group": "OH(Ga), which leaves", "length_ang": 1.949, "bond_order": 0.46, "charge": -0.82, "hydrogen_bonds_accepted": 0}, {"atoms": "Ga6–O7", "group": "OH₂", "length_ang": 1.991, "bond_order": 0.41, "charge": -0.69, "hydrogen_bonds_accepted": 0, "angle_from_the_leaving_atom": 88}, {"atoms": "Ga6–F8", "group": "F", "length_ang": 1.828, "bond_order": 0.56, "charge": -0.65, "hydrogen_bonds_accepted": 0, "angle_from_the_leaving_atom": 99}, {"atoms": "Ga6–F9", "group": "F", "length_ang": 1.873, "bond_order": 0.49, "charge": -0.61, "hydrogen_bonds_accepted": 1, "angle_from_the_leaving_atom": 161}, {"atoms": "Ga6–O13", "group": "O(P)", "length_ang": 2.823, "bond_order": 0.11, "charge": -1.0, "hydrogen_bonds_accepted": 1, "angle_from_the_leaving_atom": 86}, {"atoms": "Ga6–O16", "group": "OH₂", "length_ang": 2.012, "bond_order": 0.41, "charge": -0.7, "hydrogen_bonds_accepted": 0, "angle_from_the_leaving_atom": 90}]}, {"point": "intermediate 1", "what": "an intermediate with the bond whole, and a new group other than water on the metal", "molecules": "Ga₂H₁₁PO₁₀F₂ + 2 H₂O", "free_energy_at_25_C_kJ_per_mol": {"ωB97M-V": -57.5, "PBE0-D3(BJ)": -47.6, "r²SCAN-D4": -66.3, "LC-ωPBE-D3(BJ)": -48.5, "ωB97M-V in C-PCM": -68.7}, "energy_without_thermal_terms_by_ωB97M-V_kJ_per_mol": -141.5, "centre": "Ga6", "centre's_charge": 1.35, "centre's_neighbours": [{"atoms": "Ga6–O5", "group": "OH(Ga), which leaves", "length_ang": 2.0, "bond_order": 0.4, "charge": -0.81, "hydrogen_bonds_accepted": 0}, {"atoms": "Ga6–O7", "group": "OH₂", "length_ang": 2.049, "bond_order": 0.35, "charge": -0.7, "hydrogen_bonds_accepted": 0, "angle_from_the_leaving_atom": 89}, {"atoms": "Ga6–F8", "group": "F", "length_ang": 1.862, "bond_order": 0.52, "charge": -0.67, "hydrogen_bonds_accepted": 0, "angle_from_the_leaving_atom": 94}, {"atoms": "Ga6–F9", "group": "F", "length_ang": 1.919, "bond_order": 0.43, "charge": -0.62, "hydrogen_bonds_accepted": 1, "angle_from_the_leaving_atom": 90}, {"atoms": "Ga6–O14", "group": "O(P)", "length_ang": 1.956, "bond_order": 0.44, "charge": -0.98, "hydrogen_bonds_accepted": 0, "angle_from_the_leaving_atom": 92}, {"atoms": "Ga6–O16", "group": "OH₂", "length_ang": 2.059, "bond_order": 0.35, "charge": -0.69, "hydrogen_bonds_accepted": 0, "angle_from_the_leaving_atom": 178}]}, {"point": "saddle 2", "what": "Between the two ends of its descents, Ga6–O5 breaks.", "unstable_mode_per_cm": "64i", "that_mode_mostly_changes": ["O5–Ga6"], "free_energy_at_25_C_kJ_per_mol": {"ωB97M-V": -25.7, "PBE0-D3(BJ)": -15.2, "r²SCAN-D4": -39.1, "LC-ωPBE-D3(BJ)": -16.1, "ωB97M-V in C-PCM": -35.9}, "energy_without_thermal_terms_by_ωB97M-V_kJ_per_mol": -111.9, "centre": "Ga6", "centre's_charge": 1.4, "centre's_neighbours": [{"atoms": "Ga6–O5", "group": "OH(Ga), which leaves", "length_ang": 3.035, "bond_order": 0.07, "charge": -0.83, "hydrogen_bonds_accepted": 1}, {"atoms": "Ga6–O7", "group": "OH₂", "length_ang": 2.017, "bond_order": 0.39, "charge": -0.69, "hydrogen_bonds_accepted": 0, "angle_from_the_leaving_atom": 75}, {"atoms": "Ga6–F8", "group": "F", "length_ang": 1.863, "bond_order": 0.49, "charge": -0.61, "hydrogen_bonds_accepted": 1, "angle_from_the_leaving_atom": 74}, {"atoms": "Ga6–F9", "group": "F", "length_ang": 1.824, "bond_order": 0.56, "charge": -0.65, "hydrogen_bonds_accepted": 0, "angle_from_the_leaving_atom": 171}, {"atoms": "Ga6–O14", "group": "O(P)", "length_ang": 1.908, "bond_order": 0.51, "charge": -0.97, "hydrogen_bonds_accepted": 0, "angle_from_the_leaving_atom": 80}, {"atoms": "Ga6–O16", "group": "OH₂", "length_ang": 1.986, "bond_order": 0.42, "charge": -0.71, "hydrogen_bonds_accepted": 0, "angle_from_the_leaving_atom": 90}]}, {"point": "the products' complex", "molecules": "GaH₈PO₇F₂ + GaH₅O₄ + H₂O", "free_energy_at_25_C_kJ_per_mol": {"ωB97M-V": -50.8, "PBE0-D3(BJ)": -43.6, "r²SCAN-D4": -64.3, "LC-ωPBE-D3(BJ)": -43.1, "ωB97M-V in C-PCM": -67.4}, "energy_without_thermal_terms_by_ωB97M-V_kJ_per_mol": -127.1, "centre": "Ga6", "centre's_charge": 1.37, "centre's_neighbours": [{"atoms": "Ga6–O5", "group": "OH₂(Ga), which leaves", "length_ang": 3.844, "bond_order": 0, "charge": -0.72, "hydrogen_bonds_accepted": 0}, {"atoms": "Ga6–O1", "group": "OH₂", "length_ang": 2.012, "bond_order": 0.39, "charge": -0.71, "hydrogen_bonds_accepted": 0}, {"atoms": "Ga6–O7", "group": "OH₂", "length_ang": 2.093, "bond_order": 0.32, "charge": -0.68, "hydrogen_bonds_accepted": 0}, {"atoms": "Ga6–F8", "group": "F", "length_ang": 1.891, "bond_order": 0.44, "charge": -0.61, "hydrogen_bonds_accepted": 1}, {"atoms": "Ga6–F9", "group": "F", "length_ang": 1.855, "bond_order": 0.52, "charge": -0.67, "hydrogen_bonds_accepted": 0}, {"atoms": "Ga6–O14", "group": "O(P)", "length_ang": 1.948, "bond_order": 0.47, "charge": -0.97, "hydrogen_bonds_accepted": 0}, {"atoms": "Ga6–O16", "group": "OH₂", "length_ang": 2.067, "bond_order": 0.35, "charge": -0.69, "hydrogen_bonds_accepted": 0}]}], "barrier": {"at_25_C_kJ_per_mol": {"ωB97M-V": 31.8, "PBE0-D3(BJ)": 32.4, "r²SCAN-D4": 31.7, "LC-ωPBE-D3(BJ)": 32.5, "ωB97M-V in C-PCM": 32.7}, "range_over_the_methods_kJ_per_mol": 1.0, "that_range_as_percent_of_ωB97M-V's_barrier": 3, "by_ωB97M-V_it_runs": "from intermediate 1 to saddle 2", "its_parts_by_ωB97M-V_kJ_per_mol": {"energy_in_a_vacuum": 34.8, "the_continuum": -5.1, "zero_point_energy": -1.9, "thermal_enthalpy": -3.4, "minus_T_times_entropy": 7.5}, "the_same_rise_by_the_structures'_B3LYP-D4_kJ_per_mol": 33.1}, "rates": [{"celsius": 25, "barrier_by_ωB97M-V_kJ_per_mol": 31.8, "log10_of_the_rate_per_second_with_1_mol_per_L_of_etchant": {"ωB97M-V": 7.2, "PBE0-D3(BJ)": 7.1, "r²SCAN-D4": 7.2, "LC-ωPBE-D3(BJ)": 7.1, "ωB97M-V in C-PCM": 7.1}}, {"celsius": 80, "barrier_by_ωB97M-V_kJ_per_mol": 32.9, "log10_of_the_rate_per_second_with_1_mol_per_L_of_etchant": {"ωB97M-V": 8.0, "PBE0-D3(BJ)": 7.9, "r²SCAN-D4": 8.1, "LC-ωPBE-D3(BJ)": 7.9, "ωB97M-V in C-PCM": 7.9}}, {"celsius": 160, "barrier_by_ωB97M-V_kJ_per_mol": 34.4, "log10_of_the_rate_per_second_with_1_mol_per_L_of_etchant": {"ωB97M-V": 8.8, "PBE0-D3(BJ)": 8.7, "r²SCAN-D4": 9.0, "LC-ωPBE-D3(BJ)": 8.7, "ωB97M-V in C-PCM": 8.7}}], "another_path": {"mechanism": "binding first: the metal takes a new group, beside its waters or in place of one, and the bond breaks afterwards", "points": ["the reactants' complex", {"point": "saddle 3", "what": "Between the two ends of its descents, Ga6–O13 forms.", "unstable_mode_per_cm": "60i", "that_mode_mostly_changes": ["Ga6–O13"], "free_energy_at_25_C_kJ_per_mol": {"ωB97M-V": 0.6, "PBE0-D3(BJ)": 3.3, "r²SCAN-D4": -11.5, "LC-ωPBE-D3(BJ)": 6.4, "ωB97M-V in C-PCM": 10.8}, "energy_without_thermal_terms_by_ωB97M-V_kJ_per_mol": -88.4, "centre": "Ga6", "centre's_charge": 1.41, "centre's_neighbours": [{"atoms": "Ga6–O5", "group": "OH(Ga), which leaves", "length_ang": 1.944, "bond_order": 0.45, "charge": -0.81, "hydrogen_bonds_accepted": 0}, {"atoms": "Ga6–O7", "group": "OH₂", "length_ang": 1.956, "bond_order": 0.44, "charge": -0.7, "hydrogen_bonds_accepted": 0, "angle_from_the_leaving_atom": 104}, {"atoms": "Ga6–F8", "group": "F", "length_ang": 1.846, "bond_order": 0.54, "charge": -0.65, "hydrogen_bonds_accepted": 0, "angle_from_the_leaving_atom": 89}, {"atoms": "Ga6–F9", "group": "F", "length_ang": 1.862, "bond_order": 0.51, "charge": -0.6, "hydrogen_bonds_accepted": 1, "angle_from_the_leaving_atom": 151}, {"atoms": "Ga6–O13", "group": "OH(P)", "length_ang": 2.879, "bond_order": 0.1, "charge": -0.85, "hydrogen_bonds_accepted": 0, "angle_from_the_leaving_atom": 77}, {"atoms": "Ga6–O16", "group": "OH₂", "length_ang": 2.01, "bond_order": 0.4, "charge": -0.71, "hydrogen_bonds_accepted": 0, "angle_from_the_leaving_atom": 88}]}, {"point": "intermediate 2", "what": "an intermediate with the bond whole, and a new group other than water on the metal", "molecules": "Ga₂H₁₁PO₁₀F₂ + 2 H₂O", "free_energy_at_25_C_kJ_per_mol": {"ωB97M-V": -27.3, "PBE0-D3(BJ)": -24.1, "r²SCAN-D4": -45.5, "LC-ωPBE-D3(BJ)": -22.2, "ωB97M-V in C-PCM": -32.7}, "energy_without_thermal_terms_by_ωB97M-V_kJ_per_mol": -106.6, "centre": "Ga6", "centre's_charge": 1.38, "centre's_neighbours": [{"atoms": "Ga6–O5", "group": "OH(Ga), which leaves", "length_ang": 1.962, "bond_order": 0.44, "charge": -0.81, "hydrogen_bonds_accepted": 0}, {"atoms": "Ga6–O7", "group": "OH₂", "length_ang": 2.017, "bond_order": 0.38, "charge": -0.69, "hydrogen_bonds_accepted": 0, "angle_from_the_leaving_atom": 89}, {"atoms": "Ga6–F8", "group": "F", "length_ang": 1.85, "bond_order": 0.53, "charge": -0.66, "hydrogen_bonds_accepted": 0, "angle_from_the_leaving_atom": 98}, {"atoms": "Ga6–F9", "group": "F", "length_ang": 1.905, "bond_order": 0.44, "charge": -0.6, "hydrogen_bonds_accepted": 1, "angle_from_the_leaving_atom": 91}, {"atoms": "Ga6–O13", "group": "OH(P)", "length_ang": 2.161, "bond_order": 0.28, "charge": -0.82, "hydrogen_bonds_accepted": 0, "angle_from_the_leaving_atom": 86}, {"atoms": "Ga6–O16", "group": "OH₂", "length_ang": 2.011, "bond_order": 0.39, "charge": -0.7, "hydrogen_bonds_accepted": 0, "angle_from_the_leaving_atom": 169}]}, {"point": "saddle 4", "what": "Between the two ends of its descents, H27 moves from O14 to O15.", "unstable_mode_per_cm": "581i", "that_mode_mostly_changes": ["O14–H27", "O15–H27"], "free_energy_at_25_C_kJ_per_mol": {"ωB97M-V": -24.7, "PBE0-D3(BJ)": -24.0, "r²SCAN-D4": -45.8, "LC-ωPBE-D3(BJ)": -21.4, "ωB97M-V in C-PCM": -16.7}, "energy_without_thermal_terms_by_ωB97M-V_kJ_per_mol": -104.8, "centre": "Ga6", "centre's_charge": 1.36, "centre's_neighbours": [{"atoms": "Ga6–O5", "group": "OH(Ga), which leaves", "length_ang": 2.006, "bond_order": 0.39, "charge": -0.81, "hydrogen_bonds_accepted": 0}, {"atoms": "Ga6–O7", "group": "OH₂", "length_ang": 2.054, "bond_order": 0.36, "charge": -0.68, "hydrogen_bonds_accepted": 0, "angle_from_the_leaving_atom": 89}, {"atoms": "Ga6–F8", "group": "F", "length_ang": 1.886, "bond_order": 0.47, "charge": -0.62, "hydrogen_bonds_accepted": 1, "angle_from_the_leaving_atom": 173}, {"atoms": "Ga6–F9", "group": "F", "length_ang": 1.864, "bond_order": 0.51, "charge": -0.67, "hydrogen_bonds_accepted": 0, "angle_from_the_leaving_atom": 91}, {"atoms": "Ga6–O14", "group": "O(P)", "length_ang": 2.041, "bond_order": 0.37, "charge": -0.88, "hydrogen_bonds_accepted": 1, "angle_from_the_leaving_atom": 85}, {"atoms": "Ga6–O16", "group": "OH₂", "length_ang": 2.03, "bond_order": 0.38, "charge": -0.71, "hydrogen_bonds_accepted": 0, "angle_from_the_leaving_atom": 92}], "other_changing_bonds": [{"atoms": "O14–H27", "length_ang": 1.235, "bond_order": 0.38}, {"atoms": "O15–H27", "length_ang": 1.187, "bond_order": 0.44}]}, "intermediate 1", "saddle 2", "the products' complex"], "barrier_at_25_C_kJ_per_mol": {"ωB97M-V": 41.3, "PBE0-D3(BJ)": 35.8, "r²SCAN-D4": 47.3, "LC-ωPBE-D3(BJ)": 39.3, "ωB97M-V in C-PCM": 51.6}}, "net_reaction": {"about": "That bond's reaction with the neutral reagent, between separate molecules in the continuum with no explicit water, each at 1 mol/L but for water, which is pure. The form of [OH][Ga]([OH])(<-[OH2])[O][Ga](<-[OH2])([F])[F] that is used has OH(Ga) and OH(Ga)(Ga) in place of the named form's O(Ga)(Ga) and OH₂(Ga), since none was found that is clearly lower by ωB97M-V. Against eight measured equilibria, ωB97M-V's net reactions are 28 kJ/mol (109%) too favourable for the four in which HF replaces a borate's OH, and 6 (47%) off on average for the rest.", "smiles": "O=P(O)(O)O + [OH][Ga]([OH])(<-[OH2])[O][Ga](<-[OH2])([F])[F] >> O=P(O)(O)[O][Ga](<-[OH2])([F])[F] + [OH][Ga]([OH])([OH])<-[OH2]", "free_energy_at_25_C_kJ_per_mol": {"ωB97M-V": 8.8, "PBE0-D3(BJ)": 10.7, "r²SCAN-D4": 11.6, "LC-ωPBE-D3(BJ)": 9.7, "CCSD(T)": 6.5, "ωB97M-V in C-PCM": 12.0}, "energy_without_thermal_terms_by_ωB97M-V_kJ_per_mol": 11.7}, "starts_in_the_search": 11061, "series": ["MF₂(H₂O)–OM(OH)₂(H₂O), in which what changes is the element M", "GaF₂(H₂O)–OGa(OH)₂(H₂O) with each etchant"], "structures_ang": {"the separate cluster": ["O -1.536 -0.077 2.347", "Ga -1.036 0.659 0.760", "O -2.052 2.015 0.098", "O 0.822 1.184 0.981", "O -0.720 -0.676 -0.586", "Ga 0.886 -1.374 -1.318", "O 2.174 -0.448 -0.379", "F 0.896 -1.105 -3.102", "F 0.901 -3.151 -1.006", "H -2.483 0.042 2.518", "H -1.787 2.253 -0.804", "H 1.123 1.250 1.904", "H 1.484 0.568 0.464", "H 2.864 -0.064 -0.943", "H -1.536 -1.076 -0.933"], "the reactants' complex": ["O -3.291 0.404 -1.777", "Ga -1.858 0.245 -0.641", "O -1.370 2.212 -0.697", "O -2.049 0.379 1.292", "O -0.060 -0.161 -1.094", "Ga 1.256 -1.595 -0.713", "O 0.963 -1.544 1.280", "F 2.622 -2.856 -0.607", "F -0.097 -2.926 -0.861", "O 0.224 0.721 2.243", "P 1.047 1.979 1.876", "O 0.196 2.985 1.116", "O 1.495 2.672 3.274", "O 2.367 1.623 1.223", "O -2.293 -1.751 -0.464", "O 1.572 -1.622 -2.781", "O 2.628 -0.135 -0.568", "H -3.405 1.309 -2.101", "H -2.137 2.808 -0.696", "H -1.112 0.569 1.746", "H -2.399 -0.432 1.695", "H 0.692 -0.642 1.676", "H 0.301 -2.189 1.578", "H 0.390 0.630 -1.427", "H -0.728 2.538 0.055", "H 0.744 2.998 3.797", "H -1.482 -2.323 -0.628", "H -2.971 -2.032 -1.100", "H 1.966 -2.453 -3.098", "H 0.772 -1.482 -3.316", "H 2.499 0.576 0.176", "H 3.519 -0.504 -0.458"], "saddle 1": ["O 1.747 1.058 0.477", "Ga 0.358 1.834 1.562", "O -0.381 3.250 0.640", "O 1.040 1.966 3.239", "O -1.044 0.571 1.361", "Ga -2.017 0.045 -0.243", "O -2.114 1.969 -0.748", "F -3.673 -0.194 0.492", "F -2.395 -0.359 -2.032", "O 2.125 -0.679 -3.171", "P 0.760 -0.797 -2.360", "O 0.879 -2.031 -1.501", "O 0.421 0.467 -1.603", "O -0.331 -0.994 -3.504", "O -0.229 -1.800 2.390", "O -1.347 -1.841 -0.035", "O 2.067 -1.530 0.943", "H 1.296 0.864 -0.427", "H 0.264 3.833 0.213", "H 0.442 2.440 3.837", "H 2.931 -1.958 1.042", "H -1.430 2.579 -0.293", "H -2.039 2.107 -1.707", "H -0.853 -0.216 1.926", "H 2.191 0.099 -3.753", "H -0.285 -2.357 3.180", "H 0.704 -1.823 2.068", "H -0.538 -2.036 -0.594", "H -1.047 -2.020 0.896", "H -1.231 -0.786 -3.134", "H 1.722 -1.801 0.054", "H 2.008 0.139 0.784"], "intermediate 1": ["O -2.436 0.897 -1.926", "Ga -2.754 -0.022 -0.363", "O -4.414 -0.768 -0.257", "O -2.511 1.149 1.158", "O -1.354 -1.285 -0.333", "Ga 0.491 -1.143 -1.092", "O -0.298 -0.321 -2.795", "F 0.440 -2.820 -1.902", "F 1.219 -1.804 0.556", "O -0.233 2.414 1.172", "P 0.822 1.412 0.831", "O 2.228 2.137 0.870", "O 0.858 0.275 1.954", "O 0.671 0.717 -0.516", "O -1.651 -0.250 3.184", "O 2.377 -0.914 -1.885", "O 4.025 0.483 -0.237", "H -2.368 1.856 -1.805", "H -4.541 -1.260 0.568", "H -2.337 0.616 2.001", "H -1.687 1.738 1.099", "H -0.585 -1.004 -3.421", "H -1.121 0.226 -2.571", "H -1.429 -1.963 0.356", "H 2.963 1.578 0.488", "H -1.735 0.144 4.066", "H -0.720 -0.093 2.916", "H 1.064 -0.625 1.552", "H 3.013 -0.425 -1.297", "H 2.798 -1.761 -2.107", "H 4.766 0.910 -0.697", "H 4.438 -0.094 0.428"], "saddle 2": ["O 2.833 0.311 -0.333", "Ga 1.323 1.529 0.514", "O 2.305 3.042 0.141", "O 0.934 -0.473 -3.151", "O 0.163 0.767 -0.735", "Ga -0.207 -2.109 0.160", "O -0.681 -2.095 -1.800", "F 1.565 -1.983 -0.401", "F -0.462 -3.895 0.432", "O -2.306 0.765 -0.642", "P -2.571 -0.028 0.686", "O -2.164 0.739 1.904", "O -4.148 -0.232 0.744", "O -1.945 -1.427 0.556", "O 1.573 0.592 2.126", "O 0.424 -1.634 1.982", "O -0.285 2.539 1.411", "H 3.637 0.258 0.208", "H 1.895 3.833 0.519", "H 0.622 -0.137 -4.007", "H -1.025 1.896 1.636", "H -0.079 -1.534 -2.371", "H -1.587 -1.785 -1.967", "H 0.569 0.450 -1.564", "H 1.832 -0.804 -3.313", "H 1.181 1.064 2.876", "H 0.916 -0.710 2.063", "H -4.515 -0.788 0.034", "H -0.316 -1.595 2.610", "H 2.465 -0.611 -0.376", "H -0.685 3.213 0.838", "H -1.259 0.842 -0.779"], "the products' complex": ["O 1.970 -1.419 1.211", "Ga 1.195 2.470 0.586", "O 2.098 4.052 0.367", "O -1.651 1.937 -2.104", "O 0.754 1.727 -1.134", "Ga 0.473 -1.944 -0.027", "O 1.746 -3.329 -0.945", "F 1.214 -0.748 -1.292", "F -0.047 -3.371 1.037", "O -2.548 -0.344 -0.877", "P -2.134 -0.218 0.566", "O -2.367 1.201 1.162", "O -3.120 -1.172 1.385", "O -0.684 -0.629 0.826", "O 2.138 1.130 1.453", "O -0.946 -2.389 -1.464", "O -0.479 2.814 1.314", "H 1.869 -1.789 2.102", "H 3.019 3.908 0.104", "H -1.644 1.861 -3.071", "H -0.435 3.178 2.211", "H 1.923 -3.157 -1.885", "H 1.431 -4.247 -0.892", "H 0.945 0.741 -1.207", "H -2.057 1.098 -1.773", "H 3.034 1.406 1.696", "H -1.405 -3.228 -1.292", "H -2.958 -1.191 2.344", "H -1.648 -1.677 -1.436", "H 2.043 -0.402 1.320", "H -1.547 1.862 1.217", "H -0.181 1.868 -1.504"], "saddle 3": ["O -0.826 2.479 0.306", "Ga -0.411 1.172 1.534", "O -0.061 1.671 3.242", "O -1.803 -0.172 1.475", "O 1.032 0.333 0.641", "Ga 1.358 -0.070 -1.232", "O 2.232 1.539 -1.921", "F 2.873 -1.001 -0.735", "F 1.103 -1.125 -2.745", "O -2.282 -3.674 -0.643", "P -1.472 -2.502 -1.069", "O -0.988 -2.695 -2.574", "O -0.047 -2.412 -0.320", "O -2.131 -1.129 -0.923", "O -0.510 -2.320 2.374", "O -0.437 0.727 -1.659", "O 1.290 3.674 -0.866", "H -1.649 2.963 0.475", "H -0.098 0.922 3.857", "H -2.000 -0.500 0.528", "H -1.471 -0.987 1.947", "H 3.201 1.532 -1.855", "H 1.900 2.420 -1.500", "H 1.703 -0.071 1.213", "H -0.216 -2.111 -2.800", "H -0.125 -2.381 0.668", "H -0.936 -3.119 2.724", "H 0.220 -2.123 2.983", "H -1.169 0.059 -1.471", "H -0.665 1.514 -1.092", "H 1.884 4.046 -0.196", "H 0.501 3.338 -0.366"], "intermediate 2": ["O 0.782 -2.578 0.700", "Ga 1.659 -1.946 -0.825", "O 3.225 -2.766 -1.307", "O 0.469 -2.041 -2.255", "O 1.978 -0.144 -0.288", "Ga 0.992 1.076 0.892", "O 0.753 -0.449 2.190", "F 2.442 1.737 1.833", "F 1.040 2.459 -0.417", "O -2.740 1.401 -1.369", "P -1.447 0.684 -1.511", "O -0.329 1.495 -2.255", "O -0.798 0.357 -0.083", "O -1.600 -0.667 -2.256", "O -1.727 -1.729 0.911", "O -0.323 2.105 2.012", "O -2.516 2.970 0.887", "H 1.120 -3.428 1.019", "H 3.913 -2.647 -0.635", "H 0.917 -1.975 -3.113", "H -0.715 -1.261 -2.278", "H -0.079 -0.410 2.689", "H 0.790 -1.359 1.752", "H 2.601 0.329 -0.861", "H 0.283 1.998 -1.624", "H -1.234 -0.502 0.378", "H -2.372 -2.115 0.298", "H -0.897 -2.269 0.816", "H -1.156 2.459 1.551", "H 0.082 2.853 2.481", "H -2.667 2.465 0.051", "H -2.449 3.899 0.616"], "saddle 4": ["O -1.616 -0.047 2.472", "Ga -0.654 -1.622 1.939", "O -1.481 -2.946 2.874", "O 1.145 -1.248 2.226", "O -0.761 -1.790 0.068", "Ga 0.352 -0.968 -1.385", "O 2.042 -1.366 -0.286", "F 1.438 -0.015 -2.597", "F 0.494 -2.621 -2.235", "O -2.094 1.522 -1.348", "P -1.052 1.872 -0.318", "O -1.537 2.035 1.106", "O -0.299 3.218 -0.703", "O 0.097 0.765 -0.339", "O 1.697 1.135 1.438", "O -1.293 -0.578 -2.509", "O 1.198 2.639 -2.800", "H -2.540 -0.203 2.731", "H -1.062 -3.809 2.732", "H 1.522 -1.663 3.017", "H 1.560 0.272 1.950", "H 2.738 -0.699 -0.405", "H 1.873 -1.425 0.695", "H -1.107 -2.653 -0.210", "H -1.588 0.836 1.886", "H 0.257 3.094 -1.537", "H 0.938 0.982 0.539", "H 1.368 1.858 1.999", "H -1.744 0.253 -2.129", "H -1.944 -1.297 -2.471", "H 1.281 1.654 -2.750", "H 0.770 2.816 -3.651"]}, "run_times": ["search by a learned potential (OrbMol-v2) plus a model of solvation (32 atoms): 1,000 s on 32 vCPUs (AMD EPYC).", "convergence of saddles, with the descents to their ends, by B3LYP-D4 in C-PCM water, in PySCF, 7 runs (32 atoms): 1,013 to 1,662 s each on 16 vCPUs (AMD EPYC, Intel Xeon).", "relaxation of the lowest candidates by B3LYP-D4 in C-PCM water, in PySCF, 9 runs (32 atoms): 122 to 982 s each on 16 vCPUs (AMD EPYC, Intel Xeon).", "search by a learned potential (OrbMol-v2) plus a model of solvation, 8 runs (13 to 32 atoms): 48 to 2,190 s each on 16 vCPUs (AMD EPYC, Intel Xeon).", "vibrations by B3LYP-D4 in C-PCM water, in PySCF, 11 runs (32 atoms): 1,238 to 2,910 s each on 32 vCPUs (AMD EPYC, Intel Xeon).", "def2-TZVPD single points in PySCF, in four functionals in SMD water, and in ωB97M-V also in C-PCM and a vacuum, 15 runs (32 atoms): 595 to 928 s each on 16 vCPUs (AMD EPYC, Intel Xeon).", "relaxation of the lowest candidates by B3LYP-D4 in C-PCM water, in PySCF, 3 runs (13 to 15 atoms): 165 to 435 s each on 8 vCPUs (AMD EPYC).", "vibrations by B3LYP-D4 in C-PCM water, in PySCF, 5 runs (13 to 17 atoms): 199 to 331 s each on 16 vCPUs (AMD EPYC, Intel Xeon).", "def2-TZVPD single points in PySCF, in four functionals in SMD water, and in ωB97M-V also in C-PCM and a vacuum, 7 runs (8 to 17 atoms): 104 to 413 s each on 4 vCPUs (AMD EPYC, Intel Xeon).", "relaxation of the lowest candidates by B3LYP-D4 in C-PCM water, in PySCF, 4 runs (8 to 17 atoms): 66 to 276 s each on 4 vCPUs (AMD EPYC, Intel Xeon).", "search by a learned potential (OrbMol-v2) plus a model of solvation, 2 runs (8 to 10 atoms): 161 to 220 s each on 4 vCPUs (AMD EPYC).", "vibrations by B3LYP-D4 in C-PCM water, in PySCF, 2 runs (8 to 10 atoms): 79 to 166 s each on 4 vCPUs (AMD EPYC)."]}